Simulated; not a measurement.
{"formula": "CoFeF4", "space_group": "P2_1/c", "property": "dielectric response", "method": {"name": "r²SCAN+U (U = 2.3 eV on Co and 2.5 eV on Fe) finite displacements for the vibrations and the Born charges, by forces and Berry phases, and HSE06 perturbation theory for the electronic permittivity, at 0 K, in its magnetic order", "program": "dft", "known_error": "In our tests of this method on magnetic insulators in which HSE06 gave a value, most of them with a U, the electronic permittivity was typically 5% from the measured one (12 crystals, whose mean errors reached 10%), and the static one typically 7% (15, many measured at room temperature, whose mean errors reached 21%)."}, "notes": ["Perturbation theory here doesn't take r²SCAN with spin, so the electronic permittivity is HSE06's, on the same structure.", "The indices and the reflectance, at normal incidence, hold well below the gap and above the vibrations, and the polarisability is by Clausius and Mossotti's relation. A single permittivity is a mean over directions, and the single index and the reflectance follow from the mean electronic permittivity. The principal indices are listed lowest first, and the birefringence is their spread.", "Tensors have x along a and y in the plane of a and b, and a Born tensor is that of the atom at its site's listed position, with a row for each direction of the field. An element's sites are numbered in the structure's order.", "The listed frequencies are harmonic, at Γ and transverse, with each degenerate set given once. Stability away from Γ wasn't calculated.", "The remaining notes are on the crystal's structure and ground state.", "In our tests on five chlorides and bromides, the gap in r²SCAN with a U was up to 1.5 eV too narrow. We have tested no fluoride, whose gap may be several eV too narrow.", "r²SCAN+U can choose the wrong magnetic order, or give one to a crystal that really has none."], "structure": {"cell": {"a": 5.72, "b": 4.688, "c": 5.713, "beta": 110.66}, "sites": [["Co", "2a", 0, 0, 0], ["Fe", "2d", 0.5, 0, 0.5], ["F", "4e", 0.1479, 0.2001, 0.3403], ["F", "4e", 0.3452, 0.6956, 0.643]], "relaxed_in": "r²SCAN+U (U = 2.3 eV on Co and 2.5 eV on Fe)", "starting_structure": "a calculated one from the Alexandria database"}, "values": {"static_permittivity": 6.22, "electronic_permittivity": 2.4, "ionic_permittivity": 3.82, "refractive_index": 1.55, "principal_refractive_indices": [1.544, 1.546, 1.56], "birefringence": 0.016, "reflectance_below_the_gap": 0.047, "electronic_polarisability_Å3_per_formula_unit": 5.45, "static_permittivity_tensor": [[6.16, 0, -0.57], [0, 6.73, 0], [-0.57, 0, 5.78]], "electronic_permittivity_tensor": [[2.4, 0, 0.02], [0, 2.38, 0], [0.02, 0, 2.42]], "born_charges_e": [{"site": "Co", "mean": 2.23, "tensor": [[2.22, 0.16, 0.04], [0.16, 2.2, -0.11], [0.02, -0.11, 2.28]]}, {"site": "Fe", "mean": 2.3, "tensor": [[2.31, 0.28, 0.06], [0.28, 2.27, -0.19], [0.07, -0.19, 2.32]]}, {"site": "F1", "mean": -1.12, "tensor": [[-1.11, 0.33, -0.02], [0.33, -1.11, -0.25], [-0.01, -0.25, -1.16]]}, {"site": "F2", "mean": -1.14, "tensor": [[-1.15, -0.38, -0.03], [-0.38, -1.12, 0.24], [-0.04, 0.24, -1.15]]}], "infrared_active_frequencies_cm-1": [122, 122, 147, 158, 160, 169, 171, 177, 179, 269, 272, 300, 301, 321, 340, 354, 372, 412, 415, 460, 461], "permittivity_that_each_adds": [0.0, 0.01, 0.0, 0.22, 0.18, 0.3, 0.03, 0.48, 0.65, 0.01, 0.01, 0.0, 0.03, 0.59, 0.0, 0.37, 0.0, 0.45, 0.45, 0.02, 0.01], "other_optical_frequencies_cm-1": [61, 154, 156, 221, 263, 265, 298, 299, 367, 424, 425, 511], "highest_polar_longitudinal_frequency_cm-1": 539}, "ground_state": {"method": "r²SCAN+U", "program": "dft", "energy_above_hull_meV_per_atom": 1, "magnetic_order": "antiferromagnetic"}, "notes_on_the_results": {"notes": ["Of the 3.82 that the ions add to the mean permittivity, 0.65 comes from the vibration at 179 cm⁻¹ (kinetic energy 62% F, 23% Co and 15% Fe), 0.59 from that at 321 cm⁻¹ (70% F and 25% Fe) and 0.48 from that at 177 cm⁻¹ (69% F, 19% Fe and 12% Co). The lowest vibration that adds 0.1 or more is at 158 cm⁻¹ (38% Co, 37% Fe and 26% F), and adds 0.22. The polar vibrations' mean frequency, weighted by what each adds and taken over inverse squares, is 221 cm⁻¹.", "The lowest optical vibration's kinetic energy is 100% F, and the highest one's 100% F.", "The structure's symmetry forbids piezoelectricity.", "For comparison, the crystal was relaxed again and calculated wholly in PBEsol, with a U of 3.32 eV on Co and 3.5 eV on Fe. Its volume there is 0.3% smaller. Its gap on the k-mesh is then 2.42 eV. That gives a mean electronic permittivity of 2.73 and a static one of 6.84, with the lowest vibration at 66 cm⁻¹. That relaxation, and any run in PBEsol with phonons or Berry phases, count in this record's times, but not in its values."]}, "run_times": {"this_property": ["r²SCAN+U finite-difference Γ-point phonons with their ground state (12 atoms, 96 k-points, spin-polarised): 12 min on 16 vCPUs (Intel Xeon).", "r²SCAN+U single point with Berry-phase polarisation, 19 runs (12 atoms, 150 k-points, spin-polarised): 23 to 73 s each on 16 vCPUs (Intel Xeon), summing to 15 min.", "HSE06 single point (12 atoms, 36 k-points, spin-polarised): 7.3 min on 16 vCPUs (Intel Xeon).", "HSE06 DFPT permittivity and Born charges with their ground state (12 atoms, 36 k-points, further k-points of its own for the field's response, spin-polarised): 7.7 min on 16 vCPUs (Intel Xeon).", "PBEsol+U single point, 4 runs (12 atoms, spin-polarised): from 10 s (36 k-points, light settings) to 26 s (64 k-points) on 4 vCPUs (Intel Xeon), summing to 69 s.", "PBEsol+U single point (12 atoms, 256 k-points, spin-polarised): 22 s on 16 vCPUs (Intel Xeon).", "PBEsol+U search for the lowest filling of the orbitals, 2 runs (12 atoms, 3×3×3 k-mesh, spin-polarised, light settings): 18 to 63 s each on 4 vCPUs (Intel Xeon).", "PBEsol+U relaxation (12 atoms, 64 k-points, spin-polarised, 4 steps): 13 s on 16 vCPUs (Intel Xeon).", "PBEsol+U single point with band energies, 2 runs (12 atoms, 256 k-points, spin-polarised): 13 s (bands at 251 k-points) and 22 s (bands at 95 k-points) on 16 vCPUs.", "PBEsol+U DFPT Γ-point phonons, permittivity and Born charges with their ground state (12 atoms, 96 k-points, 192-point k-mesh for the field's response in a reduced basis, spin-polarised): 16 min on 16 vCPUs (Intel Xeon).", "Together these used 16 vCPU-hours."]}}